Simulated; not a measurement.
{"formula": "Sc2MgIr4Al", "space_group": "P4/mmm", "property": "orbital make-up of the electronic states", "method": {"name": "r²SCAN, with Löwdin's projections of the states", "program": "our DFT code", "known_error": "In our tests on 61 crystals, our DFT code and VASP agreed within 0.05 eV on a centre and 1 point on a share nine times in ten, but another choice of orbitals often changes a share by 10 to 60% of itself, and typically moves a centre by 0.1 eV, or by 0.3 for an early metal's d and 0.7 for a metal's p."}, "notes": ["Our DFT code projects the states on free atoms' orbitals, made orthogonal by Löwdin's method, and our own script averages over energy, so counts and shares are approximate.", "A shell's centre is the mean energy of the middle 80% of its filled states, over all its element's atoms, and its marks are the means around their 10% and 90% points. Its count includes its share of the bonds, so a formally empty shell has one too.", "Energies are from the Fermi level, and states are counted down to −12 eV, or −17 for Sc 3d and Al 3p. A shell may have gaps between its marks, so its centre is a mean and needn't be a level. Weight in a distant band can pull a mark far out, and the centre too.", "Densities of states are of both spins, and are converged to about 5%, except beside narrow peaks and in dips. Those at the Fermi level are averaged over about 0.1 eV, so beside a steep edge they take in its tail.", "The rest of the states lies in shells that aren't named, such as most elements' outer s, or in no orbital, as between the atoms. Most metals' empty p shells aren't projected on, so their neighbours' counts and shares take in part of that weight.", "The d shell of Sc is wide enough to take in part of the neighbours' states, so its weight in the filled states and at the Fermi level can be too high.", "These states are calculated without spin–orbit coupling, which would split Ir 5d."], "structure": {"cell": {"a": 4.417, "c": 6.27}, "sites": [["Sc", "1a", 0, 0, 0], ["Sc", "1d", 0.5, 0.5, 0.5], ["Mg", "1b", 0, 0, 0.5], ["Ir", "4i", 0, 0.5, 0.243], ["Al", "1c", 0.5, 0.5, 0]], "relaxed_in": "r²SCAN", "starting_structure": "a calculated one from the Open Quantum Materials Database"}, "values": {"filled_shells": {"Sc 3d": {"electrons_per_atom": 1.9, "centre_eV": -2.74, "lower_mark_eV": -5.0, "upper_mark_eV": -0.6}, "Ir 5d": {"electrons_per_atom": 8.2, "centre_eV": -2.57, "lower_mark_eV": -4.4, "upper_mark_eV": -1.1}, "Al 3p": {"electrons_per_atom": 2.3, "centre_eV": -3.81, "lower_mark_eV": -6.0, "upper_mark_eV": -0.8}}, "states_at_the_fermi_level_per_eV_per_atom": 0.33, "mean_states_per_eV_per_atom_in_ranges_from_the_fermi_level": {"−1.5 to 0 eV": 0.75, "−0.3 to 0 eV": 0.39, "0 to 0.3 eV": 0.27, "0 to 1.5 eV": 0.26}, "shares_at_the_fermi_level_percent": {"Ir 5d": 31, "Sc 3d": 27, "Al 3p": 13, "the rest": 29}, "states_at_the_fermi_level_per_eV_per_atom_of_its_element": {"Sc 3d": 0.35, "Ir 5d": 0.2, "Al 3p": 0.35}}, "ground_state": {"method": "r²SCAN", "program": "our DFT code", "energy_above_hull_meV_per_atom": 23, "magnetic_order": "none"}, "notes_on_the_results": {"notes": ["Within 1.5 eV of the Fermi level the density of states, per eV and atom and averaged over about 0.1 eV, is highest (1.45) at the lower end of that range. Within 1.5 eV of the Fermi level it is lowest (0.042) at +0.75 eV."]}, "run_times": {"this_property": ["Our DFT code, r²SCAN single point with density of states (8 atoms, 384 k-points, 2,475-point k-mesh for the density of states): 12 s on 16 vCPUs (AMD EPYC)."]}}